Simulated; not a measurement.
{"formula": "Ba6IrO2", "space_group": "C2/c", "property": "electric field gradients and quadrupole couplings", "method": {"name": "r²SCAN+rVV10", "program": "dft", "known_error": "These runs use the DFT code's usual PAW data, as the ground state did."}, "notes": ["The gradients are for atoms at rest. Vzz is the tensor's principal value of largest size. A coupling is the size of eQVzz/h, for the isotope's tabulated quadrupole moment Q (Stone, IAEA, INDC(NDS)-0833, 2021). A site's number counts its element's sites in the structure's order.", "Spin–orbit coupling is left out, which can move the gradients at and beside Ir. In our tests it moved some heavy elements' by next to nothing, and Bi's in Bi₂Se₃ by over half.", "The gradients are those of the magnetic state, whose order, uneven filling of the orbitals or slight distortion can give a site a gradient or an asymmetry that the structure's symmetry forbids. Where it makes a site's atoms differ, the largest is given. An NQR line leaves out the hyperfine field of that order, which would split it.", "The remaining notes are on the crystal's structure and ground state.", "r²SCAN+rVV10 can give a metal moments that are too large, or that the real one lacks, and can choose the wrong order."], "caution": "Some of these results are doubtful; see the notes after them.", "values": {"sites": {"Ba1": {"Vzz_1e21_V_per_m2": 15.4, "asymmetry": 0.71, "isotope": "137Ba", "quadrupole_coupling_size_MHz": 87.7, "highest_NQR_line_MHz": 47.4}, "Ba2": {"Vzz_1e21_V_per_m2": -5.07, "asymmetry": 0.59, "isotope": "137Ba", "quadrupole_coupling_size_MHz": 29.0, "highest_NQR_line_MHz": 15.3}, "Ba3": {"Vzz_1e21_V_per_m2": -16.0, "asymmetry": 0.53, "isotope": "137Ba", "quadrupole_coupling_size_MHz": 91.2, "highest_NQR_line_MHz": 47.7}, "Ir": {"Vzz_1e21_V_per_m2": 9.42, "asymmetry": 0.64, "Vzz_axis": "at 48° to its shortest bond (to Ba)", "isotope": "191Ir", "quadrupole_coupling_size_MHz": 186, "highest_NQR_line_MHz": 99.1}, "O": {"Vzz_1e21_V_per_m2": 1.31, "asymmetry": 0.83, "isotope": "17O", "quadrupole_coupling_size_MHz": 0.814, "highest_NQR_line_MHz": 0.221}}}, "structure": {"cell": {"a": 15.711, "b": 13.194, "c": 7.849, "beta": 109.53}, "sites": [["Ba", "8f", 0.1023, 0.0672, 0.4811], ["Ba", "8f", 0.1162, 0.4321, 0.6346], ["Ba", "8f", 0.1175, 0.2553, 0.1134], ["Ir", "4e", 0, 0.4122, 0.25], ["O", "8f", 0.0686, 0.0844, 0.1366]], "relaxed_in": "r²SCAN+rVV10", "starting_structure": "a calculated one from the Alexandria database"}, "ground_state": {"method": "r²SCAN+rVV10", "program": "dft", "energy_above_hull_meV_per_atom": 82, "magnetic_order": "ferromagnetic", "kind_of_order_is_decided_in_this_method": false}, "notes_on_the_results": {"notes": ["By Löwdin's projections in the DFT code, Ir's d orbitals hold 8.34 electrons, and dxy + dx²−y² − (dxz + dyz)/2 − dz² is +0.03, with z along the axis of Vzz. These counts move charge from anions to cations, so they compare only between sites with like neighbours, and to about 0.03 electron. A positive imbalance makes Vzz more positive, but uneven p orbitals, which aren't counted, often outweigh it.", "The gradient at Ir is less sure than the known error says.", "At Ba1, Ba2, Ba3 and O, a coarser mesh of k-points may change the gradient by up to a quarter, or by 0.04 × 10²¹ V/m² where it is small.", "Where the asymmetry is near 1, Vzz's sign and axis say little.", "The remaining notes are on the crystal's structure and ground state.", "The magnetic order is undecided, since no order with opposed spins was tried."]}, "run_times": {"this_property": ["r²SCAN+rVV10 single point with electric field gradients (18 atoms, 256 k-points, spin-polarised): 4.4 min on 16 vCPUs (Intel Xeon).", "r²SCAN+rVV10 single point with electric field gradients on a coarser k-mesh as a check (18 atoms, 120 k-points, spin-polarised): 1.9 min on 16 vCPUs (Intel Xeon).", "r²SCAN+rVV10 single point (18 atoms, 120 k-points, spin-polarised): 4.5 min on 16 vCPUs (AMD EPYC).", "Together these used 2.9 vCPU-hours."]}}